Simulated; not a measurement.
{"material": "amorphous SiO₂/largely crystalline HfO₂ with an oxide layer of 75% Zr and 25% Y", "family": "dipole layers between amorphous silica and largely crystalline hafnia", "design": {"dopant": "Y", "codopant": "Zr", "share": 75}, "added_cations_1e14_per_cm2": {"Y": 1.81, "Zr": 5.44}, "method": "Learned potentials made this structure. NEP89 quenched the two films, and PET-MAD relaxed them, and then, with every mass set to 25 u, melted the middle of the stack at 5000 K, held it at 3200 K for 4.5 ps, cooled it to 1400 K in 9 ps and then to 100 K, and relaxed it. r²SCAN at 500 eV (PAW, Γ point, dipole correction) then relaxed it for up to 12 steps, towards 0.12 eV/Å. Atoms tagged 0 stayed where the potentials put them, and those tagged 2 moved as one body. The undoped stacks' and crystalline oxides' values were calculated beforehand in the DFT code, with the same PAW files. A threshold shift is the vacuum step of a blank, which is the same stack with a layer of HfO₂, less this stack's.", "check_against_measurements": "This method missed its check: for six elements, differences between mean shifts were 0.32 V off, where 0.25 was allowed and predicting no change gives 0.44. That supports a large change's direction, and not its size. The other quantities are unchecked. Measured with Y alone, in other stacks: −0.14 V for 0.1 nm of its oxide, and −0.22 V for 0.7 nm (Zheng et al., IEEE Transactions on Electron Devices, 2022). No measured shift was compared for Zr.", "limits": "There is no silicon channel, gate metal or fixed charge, and the layer was put at the interface by hand. The potentials have no explicit long-range electrostatics. PET-MAD's energies favour large dipoles more than r²SCAN's do, so it probably exaggerates differences between layers. The slab's free faces can set its gap. The melt's height is fixed by an assumed volume for each oxide, which the added thickness mostly repeats.", "note": "This is one small glass. Its step scatters from glass to glass by 0.6 to 1.2 V, depending on the layer, so only the mean of many is a prediction. A state's shares are as the DFT code divides it among the atoms, and another division would give other shares.", "zero_of_the_shifts": "The blank only adds HfO₂ to HfO₂, which should shift nothing, yet its vacuum step lies 0.26 ± 0.05 V from that of the stack with no layer, for an unknown cause. So the zero of these shifts is unsure by about that much, and those from the blank were mostly more negative than the measured ones. This layer's mean shift is negative from the blank and positive from the stack with no layer, so the calculation doesn't show which way it moves a threshold.", "threshold_shift_of_all_cells_V": {"mean": -0.12, "standard_error": 0.061, "cells": 127, "mean_from_the_stack_with_no_layer": 0.141}, "r2SCAN": {"vacuum_step_hafnia_less_silica_eV": -1.562, "slab_gap_eV": 3.886, "highest_filled_state_shares": {"Si": 0.02, "O": 0.95, "Hf": 0.02, "Zr": 0.01, "Y": 0.01}, "lowest_empty_state_shares": {"Si": 0.0, "O": 0.4, "Hf": 0.6, "Zr": 0.0, "Y": 0.0}, "threshold_shift_V": 0.034, "largest_force_left_eV_per_angstrom": 0.394, "dopants": {"Y": {"effective_coordination_number": 4.97, "oxygen_bond_angstrom": 2.255, "share_of_its_oxygens_on_Si": 0.45, "share_of_its_oxygens_on_Hf": 0.55}, "Zr": {"effective_coordination_number": 5.3, "oxygen_bond_angstrom": 2.093, "share_of_its_oxygens_on_Si": 0.54, "share_of_its_oxygens_on_Hf": 0.38}}, "Si_O_Si_bridges": 39, "oxygens_on_one_Si": 19, "O_O_bonds": 0}, "structure_from_the_learned_potentials": {"cell_angstrom": [10.5, 10.5, 29.0], "elements": "Si O O O O O O O O O Si O Si O O Si Si Si O O O O Si O O O O O Si O O Si O O O Si Si O O O O O O O O Si O Si O O Si Si Si O Si Si Si Si O O Si O O Si O O O Si O O Si O O O Hf Hf Hf O O Hf Hf O O O O Hf O O O Hf O O Hf O O O Hf O O Hf Hf Hf O Hf O O O O Hf O Hf O O O Hf Hf O O O O Hf O Hf O Hf O O O O Hf O O O O O O O Hf O O O O Hf Hf Zr Zr O Zr O O O O O O O O O O Y O O Zr Y O Zr Zr O", "tags": "10111111100010110000100100100100111111000100100010111111100011001100011121121111111122221112121212122121122122222111212221212212122211211121122211111111111111111111111", "positions_angstrom": [[3.555, 6.95, 12.077], [1.604, 3.578, 8.512], [10.403, 3.265, 10.636], [7.845, 3.231, 11.498], [3.603, 1.572, 12.676], [6.539, 1.107, 12.357], [5.462, 9.59, 10.588], [3.935, 6.55, 10.53], [8.875, 1.579, 9.647], [5.848, 6.997, 8.875], [1.526, 3.075, 6.979], [8.261, 9.441, 5.248], [6.456, 2.736, 12.196], [1.726, 1.472, 6.914], [8.489, 9.575, 9.65], [8.291, 8.103, 13.549], [8.939, 3.014, 5.894], [4.393, 4.19, 6.921], [9.164, 0.213, 7.371], [5.529, 4.785, 5.863], [1.182, 0.193, 14.691], [5.599, 0.946, 6.076], [9.341, 0.075, 5.753], [9.656, 8.891, 13.912], [7.541, 5.536, 7.432], [2.897, 3.779, 6.315], [1.584, 0.825, 11.326], [0.413, 10.182, 5.491], [8.28, 0.438, 8.691], [4.565, 7.966, 12.842], [4.138, 5.215, 8.154], [7.196, 8.347, 5.88], [2.556, 3.244, 10.922], [7.8, 8.481, 11.948], [10.045, 7.718, 11.294], [9.132, 2.354, 11.041], [2.226, 8.504, 8.767], [8.846, 2.546, 19.996], [1.435, 9.415, 7.731], [3.192, 10.084, 5.843], [8.231, 4.339, 5.191], [5.189, 3.354, 11.411], [5.116, 2.912, 7.617], [6.744, 0.899, 8.406], [8.299, 6.944, 9.682], [7.1, 5.345, 5.873], [7.702, 2.66, 6.918], [7.386, 6.855, 8.376], [2.948, 9.318, 9.956], [7.171, 6.848, 5.192], [1.27, 3.887, 10.095], [4.318, 6.574, 8.96], [2.967, 1.634, 11.174], [3.936, 1.201, 9.988], [4.307, 10.164, 9.659], [8.694, 8.253, 10.563], [1.19, 0.728, 16.365], [1.708, 10.411, 6.475], [7.702, 8.119, 7.41], [9.097, 1.572, 5.102], [0.929, 6.999, 10.852], [1.994, 7.473, 11.984], [4.488, 10.1, 8.072], [6.295, 1.896, 7.215], [1.124, 5.415, 10.593], [1.626, 3.014, 13.547], [5.653, 8.899, 5.898], [4.717, 10.113, 6.463], [10.487, 3.394, 6.405], [3.536, 5.616, 12.978], [9.336, 5.741, 15.049], [3.377, 7.585, 8.104], [4.654, 6.038, 23.898], [1.12, 5.97, 20.146], [5.111, 6.114, 18.402], [6.093, 9.541, 22.371], [0.827, 1.332, 13.075], [4.007, 4.344, 18.07], [1.167, 7.792, 18.32], [7.727, 0.781, 19.794], [2.546, 7.773, 19.725], [6.516, 4.376, 18.116], [6.36, 2.682, 20.2], [6.463, 7.787, 18.247], [2.212, 6.04, 23.846], [0.842, 2.54, 22.366], [9.905, 9.54, 23.897], [4.978, 0.791, 22.08], [3.639, 6.004, 19.925], [5.308, 2.704, 18.434], [8.848, 9.559, 20.12], [10.227, 7.79, 22.083], [5.231, 9.39, 18.423], [4.979, 7.789, 22.084], [3.801, 3.399, 14.953], [10.228, 4.291, 22.082], [10.305, 9.502, 18.671], [2.212, 2.54, 23.839], [0.368, 9.765, 16.658], [8.758, 4.288, 23.474], [6.096, 2.54, 22.376], [7.806, 4.335, 19.759], [9.905, 6.039, 23.897], [7.748, 7.793, 19.81], [1.119, 9.551, 20.258], [4.978, 4.288, 22.083], [2.254, 0.787, 21.884], [0.326, 2.14, 16.384], [0.843, 6.04, 22.371], [2.212, 9.543, 23.844], [3.506, 4.287, 23.472], [7.463, 2.542, 23.853], [7.506, 4.285, 21.89], [1.279, 4.338, 17.998], [2.532, 4.303, 19.603], [10.288, 2.543, 18.497], [7.506, 0.795, 21.89], [1.091, 2.595, 20.148], [7.505, 7.789, 21.89], [4.653, 9.539, 23.895], [3.506, 0.788, 23.469], [9.178, 0.769, 18.297], [6.092, 6.038, 22.373], [9.283, 4.298, 18.257], [3.507, 7.788, 23.473], [7.463, 9.543, 23.844], [4.853, 9.746, 16.476], [2.256, 4.291, 21.885], [1.254, 0.773, 18.229], [8.757, 7.789, 23.473], [9.906, 2.538, 23.894], [10.227, 0.789, 22.079], [6.356, 9.455, 20.256], [6.04, 3.337, 13.689], [4.654, 2.537, 23.898], [3.623, 2.379, 19.576], [6.14, 0.77, 18.496], [2.42, 0.807, 19.85], [7.463, 6.041, 23.846], [9.17, 7.848, 18.308], [6.351, 6.028, 20.167], [2.255, 7.789, 21.889], [0.843, 9.54, 22.37], [8.758, 0.789, 23.474], [10.322, 6.12, 18.5], [4.416, 1.303, 15.237], [8.919, 6.056, 20.024], [0.69, 8.463, 15.157], [2.78, 1.212, 16.324], [8.126, 5.0, 15.772], [9.524, 1.456, 12.328], [2.639, 8.05, 15.085], [5.171, 6.423, 16.131], [10.17, 6.885, 15.996], [0.068, 4.819, 14.65], [3.621, 9.737, 19.657], [3.918, 7.757, 18.208], [5.65, 2.298, 16.457], [1.631, 3.811, 15.606], [1.085, 7.576, 9.362], [4.753, 10.188, 14.068], [3.834, 3.671, 12.919], [6.127, 4.413, 15.641], [8.62, 6.545, 13.783], [4.621, 8.199, 15.134], [5.957, 9.723, 12.526], [6.888, 8.621, 14.193]]}, "structure_after_r2SCAN": {"cell_angstrom": [10.5, 10.5, 29.0], "elements": "Si O O O O O O O O O Si O Si O O Si Si Si O O O O Si O O O O O Si O O Si O O O Si Si O O O O O O O O Si O Si O O Si Si Si O Si Si Si Si O O Si O O Si O O O Si O O Si O O O Hf Hf Hf O O Hf Hf O O O O Hf O O O Hf O O Hf O O O Hf O O Hf Hf Hf O Hf O O O O Hf O Hf O O O Hf Hf O O O O Hf O Hf O Hf O O O O Hf O O O O O O O Hf O O O O Hf Hf Zr Zr O Zr O O O O O O O O O O Y O O Zr Y O Zr Zr O", "tags": "10111111100010110000100100100100111111000100100010111111100011001100011121121111111122221112121212122121122122222111212221212212122211211121122211111111111111111111111", "positions_angstrom": [[3.508, 7.061, 12.009], [1.604, 3.578, 8.512], [10.398, 3.234, 10.625], [7.878, 3.339, 11.381], [3.608, 1.773, 12.686], [6.472, 1.289, 12.266], [5.453, 9.639, 10.583], [3.938, 6.569, 10.505], [8.877, 1.63, 9.56], [5.848, 6.997, 8.875], [1.526, 3.075, 6.979], [8.261, 9.441, 5.248], [6.442, 2.896, 11.989], [1.726, 1.472, 6.914], [8.497, 9.595, 9.625], [8.259, 8.312, 13.528], [8.939, 3.014, 5.894], [4.393, 4.19, 6.921], [9.164, 0.213, 7.371], [5.529, 4.785, 5.863], [1.407, 0.246, 14.804], [5.599, 0.946, 6.076], [9.341, 0.075, 5.753], [9.697, 8.94, 13.948], [7.541, 5.536, 7.432], [2.897, 3.779, 6.315], [1.569, 0.703, 11.435], [0.413, 10.182, 5.491], [8.28, 0.438, 8.691], [4.486, 8.074, 12.822], [4.138, 5.215, 8.154], [7.196, 8.347, 5.88], [2.478, 3.221, 10.94], [7.812, 8.635, 11.92], [10.036, 7.769, 11.253], [9.099, 2.358, 10.973], [2.221, 8.473, 8.735], [8.384, 2.861, 19.709], [1.435, 9.415, 7.731], [3.192, 10.084, 5.843], [8.231, 4.339, 5.191], [5.218, 3.453, 11.089], [5.116, 2.912, 7.617], [6.744, 0.899, 8.406], [8.275, 6.963, 9.697], [7.1, 5.345, 5.873], [7.702, 2.66, 6.918], [7.386, 6.855, 8.376], [2.943, 9.269, 9.936], [7.171, 6.848, 5.192], [1.23, 3.894, 10.08], [4.322, 6.583, 8.931], [2.867, 1.612, 11.244], [3.823, 1.175, 10.042], [4.273, 10.168, 9.659], [8.671, 8.288, 10.554], [0.916, 1.032, 16.259], [1.708, 10.411, 6.475], [7.702, 8.119, 7.41], [9.097, 1.572, 5.102], [0.892, 7.011, 10.806], [1.968, 7.565, 11.871], [4.488, 10.1, 8.072], [6.295, 1.896, 7.215], [1.097, 5.415, 10.602], [1.21, 2.75, 13.501], [5.653, 8.899, 5.898], [4.717, 10.113, 6.463], [10.487, 3.394, 6.405], [3.452, 5.755, 12.937], [9.135, 5.766, 14.802], [3.384, 7.583, 8.059], [4.16, 6.347, 23.576], [0.65, 6.37, 19.788], [4.662, 6.381, 18.077], [5.599, 9.85, 22.049], [0.566, 1.055, 13.095], [3.513, 4.626, 17.751], [0.77, 8.13, 17.754], [7.234, 1.115, 19.486], [2.043, 8.051, 19.357], [6.05, 4.618, 17.776], [5.872, 2.98, 19.864], [6.008, 8.112, 17.937], [1.719, 6.349, 23.524], [0.349, 2.849, 22.044], [9.411, 9.849, 23.576], [4.484, 1.1, 21.758], [3.156, 6.302, 19.601], [4.806, 2.967, 18.073], [8.346, 9.896, 19.832], [9.733, 8.099, 21.761], [4.752, 9.68, 18.163], [4.485, 8.098, 21.762], [3.59, 3.606, 14.587], [9.735, 4.6, 21.76], [9.793, 9.87, 18.384], [1.719, 2.849, 23.517], [-0.185, 10.18, 16.382], [8.265, 4.597, 23.153], [5.602, 2.849, 22.054], [7.316, 4.62, 19.45], [9.411, 6.348, 23.575], [7.289, 8.103, 19.497], [0.64, 9.794, 19.931], [4.484, 4.598, 21.761], [1.76, 1.096, 21.562], [-0.037, 2.379, 16.116], [0.35, 6.35, 22.05], [1.719, 9.852, 23.522], [3.012, 4.596, 23.15], [6.97, 2.851, 23.532], [7.012, 4.594, 21.569], [0.79, 4.593, 17.732], [2.072, 4.592, 19.296], [9.827, 2.871, 18.176], [7.012, 1.104, 21.569], [0.622, 2.879, 19.844], [7.011, 8.098, 21.568], [4.16, 9.848, 23.573], [3.013, 1.097, 23.147], [8.694, 1.109, 18.007], [5.599, 6.347, 22.051], [8.785, 4.586, 17.957], [3.014, 8.097, 23.151], [6.969, 9.852, 23.522], [4.24, 10.064, 16.263], [1.762, 4.6, 21.563], [0.814, 1.023, 18.003], [8.264, 8.098, 23.152], [9.413, 2.847, 23.573], [9.733, 1.098, 21.758], [5.87, 9.757, 19.964], [5.952, 3.662, 13.373], [4.16, 2.846, 23.576], [3.171, 2.693, 19.326], [5.644, 1.052, 18.21], [2.014, 1.11, 19.579], [6.97, 6.35, 23.524], [8.744, 8.179, 18.042], [5.867, 6.315, 19.838], [1.762, 8.098, 21.567], [0.349, 9.849, 22.048], [8.265, 1.098, 23.152], [9.831, 6.376, 18.147], [3.926, 1.474, 14.976], [8.422, 6.349, 19.695], [0.476, 8.487, 15.487], [2.447, 1.812, 16.341], [7.996, 4.801, 15.357], [9.339, 1.333, 12.196], [2.33, 8.045, 15.029], [4.908, 6.622, 15.904], [9.75, 6.822, 15.991], [0.014, 5.155, 14.296], [3.137, 9.992, 19.378], [3.466, 8.024, 17.879], [5.244, 2.5, 16.136], [1.436, 3.944, 15.303], [1.079, 7.519, 9.294], [4.578, 10.305, 13.916], [3.907, 3.872, 12.586], [5.899, 4.584, 15.369], [8.366, 6.723, 13.704], [4.253, 8.393, 14.986], [5.931, 9.899, 12.518], [6.924, 8.981, 14.156]]}, "run_times": ["melt and quench of 2 cells with the learned potential PET-MAD, 64 runs (167 atoms): 2,131 to 6,857 s each on 4 vCPUs (AMD EPYC, Intel Xeon).", "r²SCAN relaxation, 127 runs (167 atoms): 118 to 1,053 s each on 16 vCPUs (AMD EPYC, Intel Xeon).", "HSE06 single point, 4 runs (167 atoms): 379 to 1,100 s each on 16 vCPUs (AMD EPYC)."]}